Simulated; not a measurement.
{"formula": "PbTi2O6", "space_group": "C2/m", "property": "Seebeck coefficient against doping and temperature", "of": {"carriers": "electrons"}, "method": {"name": "Boltzmann equation at a constant relaxation time, on r²SCAN's bands with spin–orbit coupling", "program": "The DFT code and BoltzTraP2 26.3.1"}, "notes": ["BoltzTraP2 interpolated the bands from 413 k-points that symmetry leaves distinct, and misses further points near the edges by about 1 meV.", "Each mass is that of one parabolic band with as many electrons and the same conductivity or Seebeck coefficient.", "The values without an axis are for grains of all orientations side by side. In so low a symmetry the axes are the conductivity's principal ones, which are found anew at each doping and temperature.", "While one sign of carrier conducts, the coefficient depends on how the relaxation time changes with energy, and not on its length. The second set of values has scattering in proportion to the density of states, which in doped crystals missed measurements by more, nearly always falling short, and sometimes had the wrong sign.", "Doping only moves the Fermi level in the static crystal's bands, which is crude at 10²¹ per cm³. Phonon drag and polarons are left out, and whether the crystal can be so doped or so heated isn't calculated.", "The remaining notes are on the crystal's structure and ground state.", "The gap in r²SCAN is typically 20 to 30% too narrow, by our tests."], "caution": "Some of these results are doubtful; see the notes after them.", "values": {"net_doping_per_cm3": [1e+18, 1e+19, 1e+20, 1e+21], "seebeck_coefficient_microvolt_per_K": {"300 K": [-462, -268, -106, -43], "600 K": [-570, -373, -194, -76], "900 K": [-639, -443, -255, -102]}, "seebeck_coefficient_with_scattering_by_density_of_states_microvolt_per_K": {"300 K": [-407, -216, -63, -36], "600 K": [-498, -302, -122, -53], "900 K": [-558, -361, -176, -69]}, "seebeck_coefficient_by_axis_microvolt_per_K": {"best conducting": {"300 K": [-464, -270, -108, -44], "600 K": [-573, -377, -199, -77], "900 K": [-644, -448, -260, -102]}, "second": {"300 K": [-466, -272, -111, -46], "600 K": [-576, -380, -201, -83], "900 K": [-648, -452, -264, -112]}, "third": {"300 K": [-451, -257, -91, -22], "600 K": [-546, -349, -166, -45], "900 K": [-601, -407, -216, -69]}}, "conductivity_over_relaxation_time_1e18_per_ohm_m_s": {"300 K": [0.039, 0.39, 3.7, 32], "600 K": [0.037, 0.36, 3.5, 31], "900 K": [0.035, 0.34, 3.4, 30]}, "conductivity_over_relaxation_time_by_axis_1e18_per_ohm_m_s": {"best conducting": {"300 K": [0.066, 0.66, 6.3, 60], "600 K": [0.063, 0.63, 6.2, 59], "900 K": [0.061, 0.61, 6.0, 57]}, "second": {"300 K": [0.03, 0.3, 2.9, 27], "600 K": [0.029, 0.29, 2.9, 27], "900 K": [0.028, 0.28, 2.8, 27]}, "third": {"300 K": [0.022, 0.21, 1.8, 7.9], "600 K": [0.018, 0.18, 1.6, 7.8], "900 K": [0.015, 0.14, 1.3, 7.5]}}, "undoped_seebeck_coefficient_microvolt_per_K": {"900 K": -431}, "undoped_seebeck_coefficient_with_scattering_by_density_of_states_microvolt_per_K": {"900 K": -779}, "undoped_seebeck_coefficient_by_axis_microvolt_per_K": {"best conducting": {"900 K": -483}, "second": {"900 K": -468}, "third": {"900 K": -194}}, "undoped_conductivity_over_relaxation_time_1e18_per_ohm_m_s": {"900 K": 0.0023}, "undoped_conductivity_over_relaxation_time_by_axis_1e18_per_ohm_m_s": {"best conducting": {"900 K": 0.004}, "second": {"900 K": 0.0019}, "third": {"900 K": 0.0012}}, "undoped_carriers_of_each_sign_per_cm3": {"900 K": 5.2e+16}, "fermi_level_above_the_conduction_band_bottom_eV": {"300 K": [-0.07, -0.01, 0.09, 0.32], "600 K": [-0.21, -0.08, 0.06, 0.32], "900 K": [-0.37, -0.19, 0.01, 0.3]}, "conductivity_mass_in_electron_masses": {"300 K": [0.72, 0.73, 0.76, 0.89], "600 K": [0.77, 0.77, 0.8, 0.9], "900 K": [0.82, 0.82, 0.84, 0.93]}, "seebeck_mass_in_electron_masses": {"300 K": [0.78, 0.79, 0.83, 1.4], "600 K": [0.9, 0.91, 0.99, 1.3], "900 K": [1.0, 1.0, 1.1, 1.2]}, "highest_power_factor_over_relaxation_time_1e10_W_per_m_K2_s": {"300 K": 7.2, "600 K": 20, "900 K": 34}, "doping_at_that_power_factor_per_cm3": {"300 K": 7e+20, "600 K": 6e+20, "900 K": 6e+20}, "seebeck_coefficient_at_that_power_factor_microvolt_per_K": {"300 K": -58, "600 K": -100, "900 K": -134}, "with_a_coefficient_of_at_least_100_microvolt_per_K": {"highest_power_factor_over_relaxation_time_1e10_W_per_m_K2_s": {"300 K": 4.2}, "doping_at_that_power_factor_per_cm3": {"300 K": 8e+19}, "seebeck_coefficient_at_that_power_factor_microvolt_per_K": {"300 K": -116}}, "gap_of_these_bands_eV": 1.42}, "structure": {"cell": {"a": 9.827, "b": 3.657, "c": 6.711, "beta": 115.84}, "sites": [["Pb", "2a", 0, 0, 0], ["Ti", "4i", 0.177, 0, 0.6155], ["O", "4i", 0.0156, 0, 0.6932], ["O", "4i", 0.2899, 0, 0.4145], ["O", "4i", 0.3484, 0, 0.8946]], "relaxed_in": "r²SCAN", "starting_structure": "a calculated one, made by putting other elements into a structure from the Materials Project or the Crystallography Open Database and relaxing it with the learned potential PET-OMat"}, "ground_state": {"method": "r²SCAN", "program": "dft", "energy_above_hull_meV_per_atom": 17, "magnetic_order": "none"}, "notes_on_the_results": {"notes": ["The bands have a gap of 1.42 eV, against a gap of 1.40 eV without spin–orbit coupling.", "Within 0.3 eV of their bottom, the conduction bands have minima at the zone-boundary point k = (1, 0, 0) (one valley) and at Γ (one valley, 0.22 eV higher). Here k is in the reciprocal axes of the conventional cell. Valleys with a barrier of under 15 meV between them count as one.", "The undoped values hang on the gap, and the coefficient above all on the assumption that electrons and holes have the same relaxation time. At 900 K they hold only for a perfect crystal, since a real one's defects can outnumber so few carriers. At 900 K the coefficient can be tens of μV/K off, since the sums count no state over 18 kT from the Fermi level. At 300 and 600 K the gap is too wide for the sums to give them.", "The highest power factor is sought among the dopings of 10¹⁷ to 10²¹ per cm³ that give the coefficient the carriers' own sign, and leave the Fermi level within 0.5 eV of the gap. At 300 K its coefficient is under 100 μV/K in size, so the carriers' own conduction of heat would leave a poor thermoelectric."], "on_the_method": {"known_error": "In our only tests with gaps over 1 eV in r²SCAN, on three oxides and TiCoSb, whose gaps reach 2.2 eV, it fell short of all 14 measured coefficients, typically by a third."}}, "run_times": {"this_property": ["r²SCAN+SOC single point with band energies, 3 runs (9 atoms, 100 k-points): from 11 s (bands at 36 k-points) to 25 s (bands at 301 k-points) on 16 vCPUs (AMD EPYC), summing to 50 s.", "BoltzTraP2, band interpolation and Boltzmann transport (9 atoms, 8 bands, 413 irreducible k-points): 17 s on 4 vCPUs (AMD EPYC).", "BoltzTraP2, band interpolation and search for valleys (9 atoms, 8 bands, 413 irreducible k-points): 11 s on 4 vCPUs (AMD EPYC).", "Together these used 15 vCPU-minutes."]}}